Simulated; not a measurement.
{"formula": "BaY2Rh9", "space_group": "R-3m", "property": "electric field gradients and quadrupole couplings", "method": {"name": "r²SCAN", "program": "dft", "known_error": "In our tests on 74 crystals, 83 quadrupole couplings of various elements lay typically 10% from the measured ones, and within 25% four times in five, though small ones can be far off."}, "notes": ["The gradients are for atoms at rest. Vzz is the tensor's principal value of largest size. A coupling is the size of eQVzz/h, for the isotope's tabulated quadrupole moment Q (Stone, IAEA, INDC(NDS)-0833, 2021). A site's number counts its element's sites in the structure's order."], "caution": "Some of these results are doubtful; see the notes after them.", "values": {"sites": {"Ba": {"Vzz_1e21_V_per_m2": 2.18, "asymmetry": 0.0, "Vzz_axis": "along c", "isotope": "137Ba", "quadrupole_coupling_size_MHz": 12.4, "highest_NQR_line_MHz": 6.21}, "Y": {"Vzz_1e21_V_per_m2": 3.3, "asymmetry": 0.0}, "Rh1": {"Vzz_1e21_V_per_m2": -2.06, "asymmetry": 0.0}, "Rh2": {"Vzz_1e21_V_per_m2": -2.19, "asymmetry": 0.0}, "Rh3": {"Vzz_1e21_V_per_m2": -1.81, "asymmetry": 0.17}}}, "structure": {"cell": {"a": 5.312, "c": 26.031}, "sites": [["Ba", "3a", 0, 0, 0], ["Y", "6c", 0, 0, 0.1389], ["Rh", "3b", 0, 0, 0.5], ["Rh", "6c", 0, 0, 0.3327], ["Rh", "18h", 0.1667, 0.8333, 0.2493]], "relaxed_in": "r²SCAN", "starting_structure": "a guess, made by putting other elements into a known structure and scaling its cell"}, "ground_state": {"method": "r²SCAN", "program": "dft", "energy_above_hull_meV_per_atom": 27, "magnetic_order": "none"}, "notes_on_the_results": {"notes": ["At Y, Rh1, Rh2 and Rh3, a coarser mesh of k-points may change the gradient by up to a quarter, or by 0.04 × 10²¹ V/m² where it is small."]}, "run_times": {"this_property": ["r²SCAN single point with electric field gradients (12 atoms, 864 k-points): 15 s on 16 vCPUs (AMD EPYC).", "r²SCAN single point with electric field gradients (12 atoms, 500 k-points): 28 s on 4 vCPUs (AMD EPYC).", "Together these used 5.9 vCPU-minutes."]}}